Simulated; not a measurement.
{"formula": "Y4TeS3", "space_group": "P6_3/mmc", "property": "plasma frequency and Fermi velocity", "method": {"name": "r²SCAN", "program": "The DFT code and BoltzTraP2 26.3.1", "known_error": "In our tests on 28 metals, its plasma frequencies missed the measured ones by 13% in the median and were mostly too high, most of all in the magnets Fe and FeSn, at 1.7 and 2.6 times the measured."}, "notes": ["BoltzTraP2 interpolated the bands from 800 irreducible k-points. The sums over the Fermi surface are at 300 K, without spin–orbit coupling. The plasma frequency is Drude's, unscreened. All electrons are taken to have one mean free path λ, which isn't calculated. Correlations that make electrons heavier are left out."], "values": {"plasma_frequency_eV": 2.57, "rms_fermi_velocity_1e5_m_per_s": 4.25, "resistivity_times_mean_free_path_1e-16_ohm_m2": 34.7, "lowest_plasma_frequency_eV": 1.52, "highest_plasma_frequency_eV": 2.96, "resistivity_times_mean_free_path_along_best_axis_1e-16_ohm_m2": 27.0, "resistivity_times_mean_free_path_along_worst_axis_1e-16_ohm_m2": 80.3}, "structure": {"cell": {"a": 3.978, "c": 26.832}, "sites": [["Y", "4e", 0, 0, 0.1724], ["Y", "4f", "1/3", "2/3", 0.0617], ["Te", "2c", "1/3", "2/3", 0.25], ["S", "2a", 0, 0, 0], ["S", "4f", "1/3", "2/3", 0.6169]], "relaxed_in": "r²SCAN", "starting_structure": "a calculated one from the Alexandria database"}, "ground_state": {"method": "r²SCAN", "program": "dft", "energy_above_hull_meV_per_atom": 9, "magnetic_order": "none"}, "notes_on_the_results": {"notes": ["The plasma frequency is 2.96 eV in the ab plane and 1.52 along c, with a root mean square of 2.57. On their own k-mesh, these sums have 0.32 states per eV and atom at the Fermi level.", "The resistivity times λ is 27.0 × 10⁻¹⁶ Ω m² in the ab plane and 80.3 along c, with a harmonic mean of 34.7."]}, "run_times": {"this_property": ["r²SCAN single point with band energies, 9 runs (16 atoms, 200 k-points): from 10 s (bands at 38 k-points) to 45 s (bands at 800 k-points) on 16 vCPUs (AMD EPYC), summing to 3.9 min.", "BoltzTraP2, band interpolation and Boltzmann transport, 5 runs (16 atoms, 12 bands): from 3 s (38 irreducible k-points) to 10 s (800 irreducible k-points) on 4 vCPUs (Intel Xeon), summing to 24 s.", "Together these used 64 vCPU-minutes."]}}